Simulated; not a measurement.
{"material": "amorphous SiO₂/largely crystalline HfO₂ with an oxide layer of 75% Ti and 25% Y", "family": "dipole layers between amorphous silica and largely crystalline hafnia", "design": {"dopant": "Ti", "codopant": "Y", "share": 25}, "added_cations_1e14_per_cm2": {"Ti": 5.44, "Y": 1.81}, "method": "Learned potentials made this structure. NEP89 quenched the two films, and PET-MAD relaxed them, and then, with every mass set to 25 u, melted the middle of the stack at 5000 K, held it at 3200 K for 4.5 ps, cooled it to 1400 K in 9 ps and then to 100 K, and relaxed it. r²SCAN at 500 eV (PAW, Γ point, dipole correction) then relaxed it for up to 12 steps, towards 0.12 eV/Å. Atoms tagged 0 stayed where the potentials put them, and those tagged 2 moved as one body. The undoped stacks' and crystalline oxides' values were calculated beforehand in the DFT code, with the same PAW files. A threshold shift is the vacuum step of a blank, which is the same stack with a layer of HfO₂, less this stack's.", "check_against_measurements": "This method missed its check: for six elements, differences between mean shifts were 0.32 V off, where 0.25 was allowed and predicting no change gives 0.44. That supports a large change's direction, and not its size. The other quantities are unchecked. Measured with Ti alone, in other stacks: about +0.25 V for 1 nm of its oxide (Maeng et al., Applied Physics Letters 96, 082905, 2010). Measured with Y alone, in other stacks: −0.14 V for 0.1 nm of its oxide, and −0.22 V for 0.7 nm (Zheng et al., IEEE Transactions on Electron Devices, 2022).", "limits": "There is no silicon channel, gate metal or fixed charge, and the layer was put at the interface by hand. The potentials have no explicit long-range electrostatics. PET-MAD's energies favour large dipoles more than r²SCAN's do, so it probably exaggerates differences between layers. The slab's free faces can set its gap. The melt's height is fixed by an assumed volume for each oxide, which the added thickness mostly repeats.", "note": "This is one small glass. Its step scatters from glass to glass by 0.6 to 1.2 V, depending on the layer, so only the mean of many is a prediction. A state's shares are as the DFT code divides it among the atoms, and another division would give other shares.", "zero_of_the_shifts": "The blank only adds HfO₂ to HfO₂, which should shift nothing, yet its vacuum step lies 0.26 ± 0.05 V from that of the stack with no layer, for an unknown cause. So the zero of these shifts is unsure by about that much, and those from the blank were mostly more negative than the measured ones. This layer's mean shift is negative from the blank and positive from the stack with no layer, so the calculation doesn't show which way it moves a threshold.", "threshold_shift_of_all_cells_V": {"mean": -0.105, "standard_error": 0.063, "cells": 127, "mean_from_the_stack_with_no_layer": 0.158}, "r2SCAN": {"vacuum_step_hafnia_less_silica_eV": -2.009, "slab_gap_eV": 2.784, "highest_filled_state_shares": {"Si": 0.01, "O": 0.94, "Hf": 0.02, "Ti": 0.01, "Y": 0.02}, "lowest_empty_state_shares": {"Si": 0.0, "O": 0.23, "Hf": 0.04, "Ti": 0.73, "Y": 0.0}, "threshold_shift_V": 0.176, "largest_force_left_eV_per_angstrom": 0.283, "dopants": {"Ti": {"effective_coordination_number": 4.58, "oxygen_bond_angstrom": 1.885, "share_of_its_oxygens_on_Si": 0.23, "share_of_its_oxygens_on_Hf": 0.64}, "Y": {"effective_coordination_number": 6.34, "oxygen_bond_angstrom": 2.311, "share_of_its_oxygens_on_Si": 0.25, "share_of_its_oxygens_on_Hf": 0.75}}, "Si_O_Si_bridges": 43, "oxygens_on_one_Si": 10, "O_O_bonds": 0}, "structure_from_the_learned_potentials": {"cell_angstrom": [10.5, 10.5, 29.0], "elements": "Si O O O O Si O Si O O O O O O O O Si O O O O Si Si O Si Si Si Si O O O O O O O O O Si O O O Si Si O O O Si O Si Si Si Si O O Si O O O O O O O Si Si O O Si Si O Si O O Hf O O O Hf O O Hf O Hf Hf Hf O O O Hf Hf Hf O O O O O O O O O O O Hf O Hf Hf O O O Hf Hf O Hf O Hf O O O O O Hf Hf O O O O O Hf O O O O Hf Hf O Hf O O O O O O O Hf Hf Ti O O O O O O O Ti O Y O Ti Ti O O Ti O O O O Ti Y", "tags": "11111001100110100000000001110111011111111100100110011011011010110000000121211111112121121212121212212222112111111121222221222111221221112222122211111111111111111111111", "positions_angstrom": [[0.355, 0.243, 11.703], [5.696, 3.685, 11.331], [8.024, 9.819, 12.926], [2.862, 6.976, 11.947], [4.012, 0.12, 10.37], [8.188, 0.898, 6.888], [1.486, 5.811, 5.239], [4.059, 0.33, 11.971], [8.645, 7.316, 12.765], [5.612, 6.841, 7.235], [10.018, 4.666, 8.498], [8.017, 3.092, 10.098], [9.218, 4.824, 13.475], [2.063, 1.444, 7.859], [8.643, 8.864, 10.501], [3.98, 1.221, 5.91], [5.26, 0.381, 6.481], [0.76, 6.857, 7.554], [5.217, 0.581, 8.082], [10.128, 4.132, 5.992], [8.543, 2.496, 7.214], [6.962, 6.324, 8.034], [1.515, 7.2, 6.148], [6.756, 0.891, 6.076], [4.861, 9.972, 9.19], [2.209, 5.636, 11.311], [9.471, 2.364, 10.421], [6.589, 9.918, 13.625], [9.312, 0.175, 5.914], [3.891, 1.937, 12.234], [7.728, 5.356, 11.436], [3.216, 4.37, 11.088], [3.102, 7.544, 6.362], [10.473, 9.223, 12.198], [5.503, 10.381, 12.542], [3.011, 9.828, 12.681], [6.247, 9.421, 9.809], [0.046, 4.129, 12.843], [1.243, 0.107, 10.288], [10.359, 1.892, 9.111], [6.498, 5.295, 9.256], [7.809, 0.782, 15.878], [1.259, 4.335, 5.952], [4.125, 8.691, 8.497], [1.512, 5.814, 9.846], [7.865, 5.227, 7.168], [2.407, 1.551, 6.229], [6.842, 5.479, 13.935], [8.056, 5.82, 12.93], [0.943, 5.465, 8.375], [9.067, 4.085, 7.247], [7.721, 9.15, 9.219], [9.212, 1.446, 15.454], [0.387, 9.993, 7.778], [8.921, 8.765, 12.093], [0.468, 3.426, 14.271], [1.448, 0.438, 5.533], [9.43, 0.974, 11.259], [6.582, 0.692, 14.704], [7.754, 7.709, 8.467], [10.252, 3.368, 11.453], [8.077, 10.421, 8.233], [6.955, 4.315, 10.491], [4.222, 3.531, 12.044], [0.643, 8.482, 5.595], [5.111, 9.277, 6.156], [0.287, 9.986, 6.155], [4.492, 8.036, 7.04], [2.027, 2.975, 5.495], [0.948, 0.635, 8.779], [1.867, 4.512, 7.455], [1.122, 5.248, 12.461], [8.588, 9.737, 22.223], [8.803, 2.867, 20.098], [4.707, 9.73, 23.709], [6.208, 9.965, 19.631], [10.392, 0.862, 19.569], [1.138, 7.884, 14.418], [6.293, 8.56, 14.41], [4.985, 8.01, 19.624], [6.751, 1.457, 17.025], [7.791, 9.621, 18.365], [0.753, 0.976, 23.32], [5.4, 7.862, 16.008], [7.473, 0.988, 21.939], [4.919, 9.751, 16.656], [6.13, 2.614, 19.612], [6.005, 0.983, 23.333], [7.555, 6.257, 18.422], [3.345, 6.221, 22.228], [3.678, 9.713, 19.957], [1.898, 9.723, 23.747], [6.107, 6.223, 19.879], [4.708, 6.225, 23.71], [0.946, 9.591, 19.562], [1.9, 6.221, 23.747], [1.198, 0.948, 17.865], [7.153, 6.237, 23.761], [1.903, 2.722, 23.746], [6.311, 4.516, 18.03], [4.758, 4.481, 21.745], [0.756, 7.974, 23.324], [4.754, 0.978, 21.748], [0.755, 4.474, 23.323], [2.22, 2.688, 18.076], [3.588, 2.716, 20.087], [4.71, 2.733, 23.702], [4.818, 5.748, 15.848], [4.579, 1.151, 16.024], [10.356, 7.921, 19.599], [3.786, 7.658, 17.947], [4.9, 0.994, 19.713], [8.031, 9.768, 16.393], [10.162, 4.44, 19.696], [10.0, 0.988, 21.736], [3.9, 1.331, 17.948], [10.005, 7.982, 21.74], [4.758, 7.973, 21.751], [9.958, 9.737, 23.694], [6.004, 4.483, 23.335], [8.591, 6.237, 22.228], [3.591, 6.283, 20.039], [7.476, 7.985, 21.943], [7.153, 2.734, 23.755], [7.15, 9.735, 23.752], [8.976, 9.649, 20.101], [4.925, 4.452, 19.598], [3.774, 7.884, 14.733], [2.227, 0.973, 21.932], [9.959, 6.232, 23.702], [0.881, 2.793, 19.652], [8.589, 2.738, 22.224], [3.344, 9.724, 22.23], [8.939, 6.227, 20.146], [7.667, 2.868, 18.28], [0.46, 3.41, 17.038], [10.002, 4.485, 21.739], [2.231, 7.972, 21.938], [7.475, 4.49, 21.944], [2.227, 4.473, 21.933], [0.98, 6.058, 19.337], [9.961, 2.733, 23.696], [6.006, 7.981, 23.337], [3.343, 2.725, 22.225], [2.68, 8.162, 13.399], [2.799, 2.789, 16.011], [2.253, 5.724, 16.337], [3.362, 4.513, 18.234], [7.994, 3.705, 16.074], [6.368, 8.016, 18.098], [8.936, 7.899, 18.215], [1.204, 7.83, 17.531], [6.551, 4.881, 15.652], [5.245, 3.258, 15.621], [0.959, 1.368, 15.025], [2.806, 0.256, 15.648], [3.745, 4.301, 15.331], [9.822, 4.032, 15.805], [0.978, 1.034, 12.933], [10.001, 5.833, 15.887], [0.935, 6.921, 15.917], [3.914, 4.185, 13.524], [8.823, 1.011, 18.36], [8.867, 4.606, 18.199], [7.156, 6.451, 16.386], [2.567, 6.25, 18.264], [2.596, 9.697, 17.721]]}, "structure_after_r2SCAN": {"cell_angstrom": [10.5, 10.5, 29.0], "elements": "Si O O O O Si O Si O O O O O O O O Si O O O O Si Si O Si Si Si Si O O O O O O O O O Si O O O Si Si O O O Si O Si Si Si Si O O Si O O O O O O O Si Si O O Si Si O Si O O Hf O O O Hf O O Hf O Hf Hf Hf O O O Hf Hf Hf O O O O O O O O O O O Hf O Hf Hf O O O Hf Hf O Hf O Hf O O O O O Hf Hf O O O O O Hf O O O O Hf Hf O Hf O O O O O O O Hf Hf Ti O O O O O O O Ti O Y O Ti Ti O O Ti O O O O Ti Y", "tags": "11111001100110100000000001110111011111111100100110011011011010110000000121211111112121121212121212212222112111111121222221222111221221112222122211111111111111111111111", "positions_angstrom": [[0.498, 0.304, 11.667], [5.94, 3.725, 11.343], [8.206, 9.883, 12.801], [3.124, 7.035, 11.754], [4.005, 0.226, 10.295], [8.188, 0.898, 6.888], [1.486, 5.811, 5.239], [4.22, 0.508, 11.858], [8.808, 7.397, 12.654], [5.612, 6.841, 7.235], [10.018, 4.666, 8.498], [8.157, 3.106, 10.072], [9.536, 5.003, 13.357], [2.063, 1.444, 7.859], [8.747, 8.934, 10.408], [3.98, 1.221, 5.91], [5.26, 0.381, 6.481], [0.76, 6.857, 7.554], [5.217, 0.581, 8.082], [10.128, 4.132, 5.992], [8.543, 2.496, 7.214], [6.962, 6.324, 8.034], [1.515, 7.2, 6.148], [6.756, 0.891, 6.076], [4.861, 9.972, 9.19], [2.428, 5.675, 11.195], [9.609, 2.425, 10.436], [6.719, 10.03, 13.322], [9.312, 0.175, 5.914], [4.003, 2.09, 12.173], [8.041, 5.407, 11.242], [3.484, 4.466, 10.919], [3.102, 7.544, 6.362], [10.617, 9.288, 12.118], [5.759, 10.689, 12.229], [3.35, 9.919, 12.665], [6.247, 9.401, 9.81], [0.318, 4.192, 12.814], [1.325, 0.104, 10.247], [10.4, 1.901, 9.103], [6.525, 5.3, 9.256], [8.142, 0.75, 15.515], [1.259, 4.335, 5.952], [4.125, 8.691, 8.497], [1.566, 5.816, 9.827], [7.865, 5.227, 7.168], [2.407, 1.551, 6.229], [7.068, 5.468, 13.66], [8.326, 5.874, 12.74], [0.943, 5.465, 8.375], [9.067, 4.085, 7.247], [7.725, 9.154, 9.196], [9.562, 1.33, 15.12], [0.387, 9.993, 7.778], [9.087, 8.823, 11.976], [0.73, 3.536, 14.287], [1.448, 0.438, 5.533], [9.574, 1.063, 11.314], [6.81, 0.758, 14.45], [7.754, 7.709, 8.467], [10.445, 3.429, 11.438], [8.077, 10.421, 8.233], [7.136, 4.353, 10.437], [4.433, 3.652, 11.943], [0.643, 8.482, 5.595], [5.111, 9.277, 6.156], [0.287, 9.986, 6.155], [4.492, 8.036, 7.04], [2.027, 2.975, 5.495], [0.948, 0.635, 8.779], [1.867, 4.512, 7.455], [1.483, 5.227, 12.439], [9.229, 9.782, 21.802], [9.412, 2.931, 19.622], [5.348, 9.775, 23.288], [6.801, 9.992, 19.275], [10.942, 0.914, 19.163], [1.416, 8.014, 13.982], [6.212, 8.656, 13.973], [5.542, 8.067, 19.234], [7.202, 1.466, 16.74], [8.328, 9.667, 17.974], [1.394, 1.02, 22.899], [5.754, 7.916, 15.754], [8.114, 1.033, 21.519], [5.291, 9.806, 16.405], [6.724, 2.666, 19.231], [6.645, 1.028, 22.912], [8.12, 6.35, 18.029], [3.986, 6.266, 21.808], [4.273, 9.768, 19.574], [2.539, 9.768, 23.326], [6.706, 6.287, 19.495], [5.348, 6.269, 23.29], [1.527, 9.662, 19.144], [2.54, 6.265, 23.327], [1.672, 1.087, 17.457], [7.793, 6.281, 23.34], [2.543, 2.766, 23.326], [6.887, 4.572, 17.646], [5.398, 4.525, 21.324], [1.396, 8.018, 22.903], [5.394, 1.023, 21.327], [1.395, 4.518, 22.902], [2.803, 2.757, 17.898], [4.2, 2.777, 19.691], [5.351, 2.777, 23.281], [5.298, 5.811, 15.684], [4.976, 1.251, 15.693], [10.933, 7.982, 19.178], [4.317, 7.698, 17.594], [5.52, 1.029, 19.297], [8.26, 9.71, 15.981], [10.8, 4.446, 19.201], [10.641, 1.032, 21.315], [4.389, 1.366, 17.634], [10.645, 8.026, 21.319], [5.398, 8.017, 21.33], [10.598, 9.781, 23.273], [6.645, 4.528, 22.914], [9.231, 6.281, 21.808], [4.198, 6.308, 19.649], [8.116, 8.029, 21.522], [7.794, 2.779, 23.334], [7.791, 9.779, 23.332], [9.572, 9.698, 19.696], [5.541, 4.512, 19.208], [3.808, 7.801, 14.798], [2.867, 1.018, 21.511], [10.599, 6.276, 23.281], [1.503, 2.749, 19.492], [9.229, 2.782, 21.804], [3.984, 9.769, 21.809], [9.555, 6.256, 19.704], [8.213, 2.893, 17.869], [1.065, 3.807, 17.204], [10.643, 4.53, 21.318], [2.872, 8.016, 21.518], [8.116, 4.535, 21.524], [2.868, 4.517, 21.513], [1.585, 6.146, 18.996], [10.602, 2.778, 23.275], [6.647, 8.025, 22.917], [3.984, 2.769, 21.804], [3.039, 8.213, 13.2], [3.207, 2.848, 15.788], [2.758, 5.691, 16.063], [3.981, 4.549, 17.856], [8.536, 3.755, 15.744], [6.89, 8.068, 17.714], [9.486, 7.98, 17.813], [1.768, 7.91, 17.152], [6.979, 4.909, 15.399], [5.671, 3.314, 15.382], [1.305, 1.427, 14.877], [3.236, 0.344, 15.318], [4.136, 4.387, 15.199], [10.31, 4.362, 15.853], [1.268, 1.089, 12.808], [10.61, 6.102, 15.65], [1.646, 7.079, 15.518], [4.177, 4.366, 13.392], [9.354, 1.027, 17.939], [9.409, 4.711, 17.736], [7.667, 6.51, 16.0], [3.131, 6.271, 17.917], [3.127, 9.778, 17.357]]}, "run_times": ["melt and quench of 2 cells with the learned potential PET-MAD, 64 runs (167 atoms): 3,027 to 7,310 s each on 4 vCPUs (AMD EPYC, Intel Xeon).", "r²SCAN relaxation, 128 runs (167 atoms): 113 to 884 s each on 16 vCPUs (AMD EPYC, Intel Xeon).", "HSE06 single point, 4 runs (167 atoms): 478 to 940 s each on 16 vCPUs (AMD EPYC, Intel Xeon)."]}